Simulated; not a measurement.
{"formula": "Y2Pd9Cu", "space_group": "P4/mmm", "property": "Bader charges", "method": {"name": "r²SCAN, with Bader's analysis of the density", "program": "our DFT code", "known_error": "In our tests on over 100 crystals, our DFT code's and VASP's mean charges of an element differed by 0.01 e in the median, and by about 0.3 e at most, in perchlorates, where our DFT code's match a calculation with all the electrons."}, "notes": ["Sites are numbered by element in the order of the structure's list, and are given only where an element's atoms differ by 0.05 e or more.", "A Bader charge is not an oxidation state: in a salt it's usually smaller, and in an alloy it also counts how the atoms share the space.", "Our own script averages the atoms' charges, and gives any maximum of the density on a bond between two like atoms of a non-metal or metalloid to those atoms.", "Electrons between the atoms, as in an electride, count as an atom's unless the density has a maximum there."], "caution": "The crystal's structure or ground state is in some doubt; see the notes after the results.", "values": {"mean_charges_e": {"Y": 1.74, "Pd": -0.42, "Cu": 0.3}, "charges_of_unlike_sites_e": {"Pd1": -0.11, "Pd2": -0.55, "Pd3": -0.56, "Pd4": -0.36}, "mean_basin_volumes_Å3": {"Y": 13.0, "Pd": 17.4, "Cu": 11.7}}, "structure": {"cell": {"a": 4.054, "c": 11.837}, "sites": [["Y", "2g", 0, 0, 0.3242], ["Pd", "1c", 0.5, 0.5, 0], ["Pd", "2e", 0, 0.5, 0.5], ["Pd", "2h", 0.5, 0.5, 0.3266], ["Pd", "4i", 0, 0.5, 0.1513], ["Cu", "1a", 0, 0, 0]], "relaxed_in": "r²SCAN", "starting_structure": "a calculated one from the Alexandria database"}, "ground_state": {"method": "r²SCAN", "program": "our DFT code", "energy_above_hull_meV_per_atom": 32, "magnetic_order": "ferromagnetic", "kind_of_order_is_decided_in_this_method": false}, "notes_on_the_results": {"notes": ["The remaining notes are on the crystal's structure and ground state.", "The magnetic order is undecided, since the lowest states are too close to rank with confidence. DFT often gives a metal weak moments that the real one lacks, so this one's may not be real."]}, "run_times": {"this_property": ["Our DFT code, r²SCAN single point with Bader charges (12 atoms, 432 k-points, spin-polarised): 37 s on 16 vCPUs (AMD EPYC)."]}}